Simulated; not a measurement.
{"formula": "Ba3V4O13", "space_group": "C2/c", "property": "vacancy", "of": {"defect": "Ba vacancy", "charge": 0}, "method": {"name": "r²SCAN supercell, relaxed in a fixed cell", "program": "dft", "known_error": "In 25 pure metals the vacancy's energy was 0.3 eV from the measured one on average and up to 1.1 eV off, and five vacancies other than O's in compounds with a gap were 0.2 to 1.1 eV too low; no alloy or metallic compound was checked, and of magnetic compounds only two oxides, whose O vacancies were 0.3 and 0.9 eV too high."}, "notes": ["Only the neutral defect was calculated, though in a crystal with a gap a charged one may cost less.", "An element's sites are numbered in the order in which the structure lists them.", "The remaining notes are on the crystal's structure and ground state.", "In our tests on thirteen oxides of pentavalent V, the gap in r²SCAN was from 13% narrower than the measured one to 30% wider, and more often wider."], "values": {"formation_energy_with_its_atom_put_in_its_element_eV": null, "element_as": null, "change_of_net_moment_muB": null}, "structure": {"cell": {"a": 15.966, "b": 8.878, "c": 10.243, "beta": 111.6}, "sites": [["Ba", "4e", 0, 0.1001, 0.25], ["Ba", "8f", 0.2028, 0.1713, 0.6899], ["V", "8f", 0.0904, 0.1929, -0.0018], ["V", "8f", 0.1108, 0.4769, 0.3646], ["O", "4e", 0, 0.4228, 0.25], ["O", "8f", 0.0198, 0.1585, 0.5459], ["O", "8f", 0.1107, 0.3933, -0.0063], ["O", "8f", 0.1297, 0.096, 0.8914], ["O", "8f", 0.1438, 0.1379, 0.166], ["O", "8f", 0.162, 0.3188, 0.4357], ["O", "8f", 0.1668, 0.4517, 0.7725]], "relaxed_in": "r²SCAN", "starting_structure": "a measured one from the Crystallography Open Database"}, "ground_state": {"method": "r²SCAN", "program": "dft", "energy_above_hull_meV_per_atom": 2, "magnetic_order": "none"}, "notes_on_the_results": {"notes": ["Its energy isn't settled. Of the 88 atoms over 5.0 Å away, it moves 1 by more than the 0.5 Å that is allowed. The largest such move is O's 0.55 Å, so the supercell may be too small for it, or the crystal unstable. In a supercell of 120 atoms that repeats every 10.2 Å, the calculation gave 10.45 eV for the vacancy on Ba1, against bcc Ba (space group Im-3m). A lone vacancy's energy in this crystal may be very different, so nothing here counts as a value. A learned potential (PET-OMat) gave DFT its first guess. Four further starting structures for DFT, on one of the sites, had a new bond between two of the vacancy's anions. Those gave no clearly lower form."]}, "run_times": {"this_property": ["The learned potential PET-OMat, relaxations of a supercell with a vacancy (119 atoms, 2 defect positions): 17 min on 16 vCPUs (AMD EPYC).", "r²SCAN relaxation in a fixed cell, 14 runs (4 k-points): from 63 s (119 atoms, 7 steps) to 4.5 min (119 atoms, spin-polarised, 9 steps) on 16 vCPUs (AMD EPYC), summing to 37 min.", "r²SCAN single point, 30 runs: from 13 s (40 atoms, 3×3×3 k-mesh) to 3.0 min (119 atoms, 4 k-points, spin-polarised) on 16 vCPUs (AMD EPYC), summing to 52 min.", "r²SCAN single point (40 atoms, 12 k-points): 20 s on 4 vCPUs (AMD EPYC).", "Together these used 28 vCPU-hours.", "Its runs, timed or not, include those on the perfect crystal, but not any shared ones behind its element's energy."]}}